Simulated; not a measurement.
{"formula": "C12H16Br2O2", "space_group": "P-1", "property": "band gap", "method": {"name": "HSE06, without phonons or spin–orbit coupling, but for the values that name the coupling", "program": "dft", "known_error": "In our tests on crystals of molecules or rare-gas atoms, HSE06's gap was 2 to 4.6 eV narrower than our G₀W₀'s and 3.8 narrower than one measured band gap, though 0.3 above one edge of absorption."}, "notes": ["HSE06's band edges were sought on its k-mesh, at points where the ground state's bands lie at or near their edges, and where its own levels pointed to a narrower gap. So a place that symmetry doesn't fix is usually taken from those bands, and is only rough.", "Coordinates of k are in the reciprocal axes of the conventional cell."], "structure": {"cell": {"a": 8.528, "b": 8.91, "c": 9.981, "alpha": 66.12, "beta": 77.8, "gamma": 62.99}, "sites": [["C", "2i", 0.0045, 0.2715, 0.0537], ["C", "2i", 0.0511, 0.7502, 0.0702], ["C", "2i", 0.0789, 0.0927, 0.1796], ["C", "2i", 0.1249, 0.5754, 0.1997], ["C", "2i", 0.131, 0.113, 0.3042], ["C", "2i", 0.1835, 0.601, 0.32], ["C", "2i", 0.2668, 0.923, 0.5345], ["C", "2i", 0.2754, 0.0623, 0.5579], ["C", "2i", 0.3365, 0.7468, 0.6375], ["C", "2i", 0.3489, 0.0276, 0.6853], ["C", "2i", 0.4055, 0.7139, 0.7649], ["C", "2i", 0.4106, 0.855, 0.7895], ["H", "2i", 0.0183, 0.9654, 0.7799], ["H", "2i", 0.0247, 0.521, 0.2443], ["H", "2i", 0.0189, 0.2063, 0.3491], ["H", "2i", 0.0622, 0.1502, 0.8919], ["H", "2i", 0.0719, 0.6957, 0.3635], ["H", "2i", 0.1088, 0.6307, 0.9064], ["H", "2i", 0.1032, 0.3278, 0.0119], ["H", "2i", 0.1498, 0.8064, 0.0278], ["H", "2i", 0.1949, -0.0028, 0.1402], ["H", "2i", 0.2361, 0.4752, 0.1609], ["H", "2i", 0.2351, 0.1621, 0.2688], ["H", "2i", 0.2406, 0.4743, 0.4109], ["H", "2i", 0.2267, 0.1977, 0.4782], ["H", "2i", 0.2829, 0.6563, 0.2769], ["H", "2i", 0.2922, 0.6545, 0.5151], ["H", "2i", 0.4547, 0.5782, 0.8447], ["O", "2i", 0.1962, 0.9387, 0.4181], ["O", "2i", 0.3333, 0.6092, 0.6133], ["Br", "2i", 0.363, 0.2231, 0.706], ["Br", "2i", 0.5028, 0.8042, 0.9672]], "relaxed_in": "r²SCAN+rVV10", "starting_structure": "a measured one from the Crystallography Open Database"}, "values": {"band_gap_eV": 4.44, "gap_type": "indirect", "valence_top_at": "Γ", "conduction_bottom_at": "zone-boundary point k = (0.5, 0, 0)", "least_direct_gap_eV": 4.47, "least_direct_gap_at": "near k = (−0.26, 0.03, 0.06)", "band_gap_with_spin_orbit_eV": 4.44}, "ground_state": {"method": "r²SCAN+rVV10", "program": "dft", "energy_above_hull_meV_per_atom": 165, "band_gap_eV": 3.52, "magnetic_order": "none"}, "notes_on_the_results": {"notes": ["Spin–orbit coupling doesn't change the gap in r²SCAN on this structure, and so is taken not to change HSE06's.", "The remaining notes are on the crystal's structure and ground state.", "Its volume ends 8% smaller than in the measured structure from which it began. The calculation leaves out thermal and zero-point expansion."]}, "run_times": {"this_property": ["HSE06 single point with band energies (64 atoms, 12 k-points, bands at 8 k-points): 25 s on 32 vCPUs (AMD EPYC).", "r²SCAN single point, 2 runs (64 atoms): 10 s (18 k-points) and 30 s (80 k-points) on 16 vCPUs (Intel Xeon).", "r²SCAN single point with band energies, 3 runs (64 atoms, 18 k-points): from 11 s (bands at 15 k-points) to 41 s (bands at 97 k-points) on 16 vCPUs (Intel Xeon), summing to 81 s.", "r²SCAN+SOC single point with band energies (64 atoms, 18 k-points, with a search for the band edges over many further k-points): 18 s on 16 vCPUs (AMD EPYC).", "Together these used 50 vCPU-minutes.", "Of these, the runs added for a study of the band edges with spin–orbit coupling (methods run: r²SCAN, r²SCAN+SOC) used 37 vCPU-minutes.", "A calculation may also rest on runs that weren't added for it."]}}